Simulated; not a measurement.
{"formula": "Ba2GdInTe5", "space_group": "Cmc2_1", "property": "relaxed structure and ground state", "method": {"name": "rVV10", "program": "VASP 6.6.1", "in_general": "The crystal is relaxed with density functional theory in VASP, a plane-wave PAW code, using rVV10, a nonlocal van der Waals functional, with spin. DFT starts from a learned potential's guess (PET-MAD or PET-OMat) where that lies near the starting structure, and from the starting structure too where the guess goes far. A few collinear magnetic orders are tried wherever a moment survives, and the relaxation keeps the starting symmetry unless such an order lowers it. All this is at 0 K, for perfectly ordered crystals, without zero-point energy, spin–orbit coupling or a Hubbard U. VASP gives the energies, forces and stresses, and our own optimiser moves the atoms and the cell, with the stress corrected for the finite cutoff.", "caveats": ["Spin–orbit coupling, which is left out, may narrow or close this gap. In our tests on 257 tellurides, pooled over methods from PBE and r²SCAN to hybrids and G₀W₀, it took 0.2 eV off the gap in the median, and up to 0.6."]}, "caution": "Some of these results are doubtful; see the notes after them.", "structure": {"cell": {"a": 4.616, "b": 20.457, "c": 14.308}, "sites": [["Ba", "4a", 0, 0.1188, 0], ["Ba", "4a", 0, 0.1309, 0.3656], ["Gd", "4a", 0, 0.2084, 0.6654], ["In", "4a", 0, 0.4462, 0.2473], ["Te", "4a", 0, 0.0476, 0.6273], ["Te", "4a", 0, 0.2921, 0.0196], ["Te", "4a", 0, 0.3106, 0.3203], ["Te", "4a", 0, 0.3573, 0.6808], ["Te", "4a", 0, 0.4945, 0.9228]], "relaxed_in": "rVV10", "starting_structure": "a measured one from the Crystallography Open Database", "before_relaxation": {"space_group": "Cmc2_1", "cell": {"a": 4.501, "b": 20.064, "c": 14.078}, "sites": [["Ba", "4a", 0, 0.1191, 0], ["Ba", "4a", 0, 0.1308, 0.3674], ["Gd", "4a", 0, 0.2091, 0.6648], ["In", "4a", 0, 0.4442, 0.2483], ["Te", "4a", 0, 0.0499, 0.631], ["Te", "4a", 0, 0.292, 0.0218], ["Te", "4a", 0, 0.3097, 0.3166], ["Te", "4a", 0, 0.3562, 0.6818], ["Te", "4a", 0, 0.4959, 0.9207]]}}, "values": {"volume_Å3_per_atom": 37.53, "density_g_per_cm3": 5.82, "formation_energy_eV_per_atom": -1.316, "band_gap_eV": 0.52, "least_direct_gap_eV": 0.52, "magnetic_order": "antiferromagnetic", "net_spin_moment_μB_per_formula_unit": 0.0, "largest_atomic_spin_moment_μB": 6.9}, "measured": ["The calculation began from the structure of COD 4330903 (Yin et al., Inorganic Chemistry, 2012, doi:10.1021/ic301655e)."], "notes_on_the_results": {"notes": ["Relaxed Ba₂GdInTe₅: space group Cmc2_1, 18 atoms in the primitive cell, 37.53 Å³ per atom, 5.82 g/cm³", "Neighbours: Ba1 and Ba2 have 8 Te at 3.50 to 4.11 Å. Gd has 6 Te at 3.05 to 3.33 Å [GdTe₆ octahedron, angles 84 to 96°]. In has 4 Te (1 at 2.79, 2 at 2.88 and 1 at 2.96 Å) [InTe₄, with angles of 95, 105, 107 and 121°]. Te1 has 2 In at 2.88 Å (107° apart), 1 Gd at 3.33 Å and 2 Ba at 3.86 and 4.11 Å. Te2 has 2 Gd at 3.11 Å (96° apart) and 3 Ba at 3.56 Å. Te3 has 1 In at 2.96 Å, 2 Gd at 3.22 Å and 3 Ba (1 at 3.73 and 2 at 3.75 Å). Te4 has 1 Gd at 3.05 Å and 4 Ba (2 at 3.50 and 2 at 3.52 Å). Te5 has 1 In at 2.79 Å and 4 Ba (2 at 3.55 and 2 at 3.61 Å).", "Formation energy: −1.316 eV per atom, from bcc Ba (space group Im-3m), hcp Gd (space group P6_3/mmc, antiferromagnetic in rVV10, unlike the real metal), fcc In (space group Fm-3m, not its usual form) and trigonal Te (space group P3_121).", "Magnetism: undecided, since the lowest states are too close to rank with confidence. One has a net moment of 7.0 μB per formula unit, and the results here are for another, which is antiferromagnetic, with no net moment. Spins are parallel out to 4.62 Å, and opposed in all of the Gd–Gd pairs at 7.71 Å and in none at 9.23 Å. The spins form alternating (001) layers, 7.2 Å apart. The moments within atomic spheres, whose radii are about 0.4 of each atom's shortest bond and so grow with it, are Gd ±6.90 μB.", "No state is clearly lower than this one, of those found from seven collinear starts. On the structure relaxed from parallel spins, rougher runs with fewer k-points give the states these energies in meV per Gd, by the share of Gd–Gd pairs that are opposed: all at 4.62 Å, half at 7.70 Å and half at 10.49 Å, −2.6; none at 4.62 Å, all at 7.70 Å and all at 10.49 Å, −0.5; none at 4.62 Å, half at 7.70 Å and all at 10.49 Å, −0.4; none at 4.62 Å, none at 7.70 Å and all at 10.49 Å, −0.4; this order (none at 4.62 Å, all at 7.70 Å and none at 10.49 Å), −0.3; parallel, 0. With each relaxed and with the full k-points, this state lies 0.2 meV per Gd below parallel spins. The gap depends on the order: in rVV10 and on the same k-points, the other state, with a net moment of 7.0 μB per formula unit, has a gap that is 0.06 eV narrower. The list leaves out further states, from −0.3 up.", "Band gap (rVV10): 0.52 eV, direct, at Γ. Spin–orbit coupling, which is left out, may narrow or close this gap. In our tests on 257 tellurides, pooled over methods from PBE and r²SCAN to hybrids and G₀W₀, it took 0.2 eV off the gap in the median, and up to 0.6."]}, "run_times": {"this_calculation": ["The learned potential PET-OMat, first guess at the structure, which DFT may not use (18 atoms): 18 s on 4 vCPUs (AMD EPYC).", "VASP, rVV10 single point, 11 runs (spin-polarised): from 5.3 min (18 atoms, 24 k-points, light settings) to 74 min (36 atoms, 10 k-points, light settings) on 32 vCPUs (AMD EPYC), summing to 5.9 h.", "The learned potential PET-OMat, finite-difference Hessian to precondition DFT's relaxation, 4 runs: from 10 s to 13 s (both of those: 18 atoms) on 4 vCPUs (AMD EPYC), summing to 47 s.", "VASP, rVV10 relaxation, 5 runs (spin-polarised): from 22 min (18 atoms, 20 k-points, 5 steps) to 3.2 h (36 atoms, 30 k-points, 4 steps) on 32 vCPUs, summing to 6.0 h.", "VASP, rVV10 single point with band energies (18 atoms, 60 k-points, bands at 88 k-points, spin-polarised): 31 min on 32 vCPUs (AMD EPYC).", "Together these used 395 vCPU-hours."]}}